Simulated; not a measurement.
{"fragment": "H2", "formula": "H2", "covered_by": "H*, 14 in the cell, or 13.8 a nm²", "face": "RhAl(110)", "about": "Part of a network of reactions for the thermal atomic layer deposition of RhAl on itself. The slab was cut from the crystal at rev-vdW-DF2's lattice (a = 2.990 Å), and is 6.4 Å thick, with its lowest 50% of atoms held and Al and Rh outermost. In rev-vdW-DF2 it had the lowest surface energy of 8 endings of 5 low-index faces that aren't polar, each in its smallest cell, at chemical potentials midway between those of the film's equilibria with its two neighbouring solids. In rev-vdW-DF2's tests of this slab with Cl, CO and an adatom, a finer k-mesh than the energies' moved an energy of adsorption by up to 0.04 eV (2.3%), a wider cell (where the site was the same) by 0.009 eV (0.5%), and more held layers by 0.06 eV (3.7%), where the percentages are of those energies' mean size.", "method": "Plane-wave PAW DFT in our DFT code. rev-vdW-DF2 made the structures and vibrations, from starts that learned potentials proposed, and r²SCAN+rVV10, optB88-vdW and RPBE are single points on those structures. optB88-vdW is close kin to rev-vdW-DF2, so their agreement shows little. RPBE has no dispersion, so it binds large fragments too weakly, to the slab and to each other. A star marks what is adsorbed. Energies are electronic, with no zero-point energy unless they say so. PET-MAD ran with D3 dispersion. The slab is Al32Rh32, with its lowest 32 atoms held, in a cell of 1.01 nm² by 22.5 Å, with a dipole correction. Its k-mesh is 2×2 shifted for structures and 3×3 for energies, which are extrapolated from a Gaussian smearing of 0.2 eV. Each energy had a search for lower electronic states. rev-vdW-DF2's also tested for a magnet, and the other methods have spin only where it found one. In a bond or a structure the slab's atoms are marked (s) and the layer's (l), and z is from the slab's highest atom under the layer alone. Atoms count as bonded within 1.22 times the sum of their covalent radii plus 0.1 Å, and hollows of different stacking aren't told apart. Wavenumbers are with the slab held still, so by the reduced mass the stretch of a bond to one of its atoms is too low, by up to about half where that atom is much the lighter. The layer is held still too, so the stretch of a heavy atom's bond to one of its light atoms can be several times too low. The layer's copies are spectators, and whatever the equation names is added to them. Every structure has that same count, which stay whole on the slab but are arranged anew, and its energy is taken against the layer alone, as its own search arranged it, which needn't be the lowest way. What is added can squeeze the spectators into the rest of a small cell, which can cost more than on a wide face at this coverage. Only a metal atom that is added, bare or in a complex, may bond to spectators, and not if one of its ligands is their like. Any other bond to one counts as another species, and so as another step. Whether such a layer would form, or last at a process's temperature, isn't tested here.", "the_layer_alone_in_rev-vdW-DF2": {"copies_by_their_bonds": {"H to 1 Rh": 12, "H to 1 Al and 1 Rh": 2}}, "known_errors": ["Against 9 binding energies of H, O and small molecules on Ru, Rh and Ir, derived from measurements, the mean absolute error was 0.33 eV (29% of the mean size) in rev-vdW-DF2, 0.49 (43%) in r²SCAN+rVV10, 0.33 (29%) in optB88-vdW and 0.29 (25%) in RPBE. In rev-vdW-DF2, all of them were too strong. RPBE's error is mostly that of NH₃ and two alkanes, which it binds too weakly or not at all. In rev-vdW-DF2, 7 differences between them of over 0.2 eV (0.61 on average) were 25% off, and 100% had the right sign. So rev-vdW-DF2 missed our pass mark (0.2 eV and 25%, with differences under 50% off and 85% right in sign). Trends between faces are barely tested. No measured case had a halogen, a precursor or a large ligand, or was on Mo or a compound.", "That check is of clean faces. Among spectators only two values were checked, water's binding among O on Ru and CO's barrier to burning among O on Rh (with 0.44 of a layer, against the measured 0.5), and the mean absolute error was 0.18 eV (20% of the mean size) in rev-vdW-DF2, 0.33 (37%) in r²SCAN+rVV10, 0.18 (21%) in optB88-vdW and 0.27 (30%) in RPBE. These are too few for a pass.", "A lower arrangement may exist. A fragment that is no step's reactant has seldom had such a start.", "Of 161 random states and tops on covered faces, a search twice as long from another seed found one lower by over 0.1 eV for 29 (18%), by 1.12 eV at most, and only a higher one for 25. It found one for 1 of the 2 that had none.", "In 14 random cases with no spin in the narrower cells, VASP's r²SCAN+rVV10 gave the saddles' heights over their two ends within 0.008 eV of this program's on average (1.0% of their mean size), and 0.04 eV at worst."], "search": "The learned potential PET-MAD relaxed 56 starts, and then 64 changes to the lowest. The starts brought the free molecule down onto the layer or into a hole in it, or took its poses from the clean face, so a lower form may lie behind a barrier. Some were set aside, as it left the surface (5 starts); it broke up (2 starts). Another learned potential relaxed the lowest again. DFT relaxed 5 of the proposed structures.", "reaction": "H2(g) → H2*", "its_energy_eV": {"covered": {"rev-vdW-DF2": -0.06, "r²SCAN+rVV10": -0.05, "optB88-vdW": -0.07, "RPBE": 0.01, "range": "0.08 eV, of values near zero (0.02 eV without RPBE)", "signs": "too near zero to tell"}, "clean": {"rev-vdW-DF2": -0.52, "r²SCAN+rVV10": -0.71, "optB88-vdW": -0.41, "RPBE": -0.3}}, "rise_from_the_clean_face_eV": {"rev-vdW-DF2": 0.46, "r²SCAN+rVV10": 0.66, "optB88-vdW": 0.34, "RPBE": 0.31, "range": "0.35 eV, 79% of their mean size (0.32 eV without RPBE)", "signs": "agree"}, "entrance": {"about": "A rough estimate of what it costs to get through the layer. PET-MAD pressed the molecule through the layer onto the slab and lifted it off in several ways, and DFT relaxed only the highest point of the lowest one or two, with the height of its centre held and springs that keep its bonds from stretching far, which can raise it. A point whose layer then moved by over 0.8 Å is passed over, so the easiest way in may be lower. It lay 2.2 Å from the slab. That is no saddle, it includes any rearranging of the layer, and the factor has no entropy.", "above_the_free_molecule_eV": {"rev-vdW-DF2": 0.2, "r²SCAN+rVV10": 0.12, "optB88-vdW": 0.27, "RPBE": 0.34, "range": "0.22 eV, 95% of their mean size (0.15 eV without RPBE)", "signs": "agree"}, "°C": [200, 300, 400], "log10_Boltzmann_factor": {"rev-vdW-DF2": [-2.2, -1.8, -1.5], "r²SCAN+rVV10": [-1.3, -1.1, -0.9], "optB88-vdW": [-2.9, -2.4, -2.0], "RPBE": [-3.7, -3.0, -2.6], "range": [2.4, 1.9, 1.7], "range_without_RPBE": [1.6, 1.3, 1.1]}}, "in_rev-vdW-DF2": {"bonded": "it lies clear of the slab", "bonded_on_the_clean_face": "H to 1 Rh (×2)", "bonds_to_the_slab_Å": "none, and the nearest contact is 3.65 Å", "own_bonds_Å": {"H1–H2": 0.75}, "bader_charge_e": -0.0, "bader_charges_e": {"H1": -0.0, "H2": -0.0}, "work_function_eV": {"the_layer_alone": 4.54, "with_it": 4.53}, "wavenumbers_cm-1": "4 48 110 156 186 4279", "to_the_nearest_spectators_Å": ["H1–H(l) 2.78", "H2–H(l) 2.80", "H1–H(l) 3.06"], "structure_Å": "H1 0.00 0.00 3.58; H2 -0.60 0.45 3.59; H(l) -0.18 -1.39 1.18; H(l) -0.52 1.85 1.17; H(l) 1.58 1.06 1.18"}, "notes": ["H2* is bound differently on the clean face (H to 1 Rh (×2)), so the two faces' values are of unlike states."], "doubts": ["Some of these results are doubtful; see the notes after them."], "notes_on_the_results": {"doubts": ["On PET-MAD 6 of 40 starts of H2* on the clean face broke up, so it may split as it lands. Its state is only the lowest that stayed whole."]}, "run_times": ["a search for a fragment's layers with the learned potential PET-MAD (88 atoms): 1,037 s on 16 vCPUs (AMD EPYC).", "anneals by molecular dynamics, and relaxations with a learned potential, and not DFT (78 atoms): 115 s on one shared H100.", "relaxations with a learned potential, and not DFT, 2 runs (78 to 80 atoms): 1 s each on one shared H100.", "rev-vdW-DF2 relaxation of a slab in our DFT code, 9 runs (78 to 80 atoms): 31 to 191 s each on 16 vCPUs (AMD EPYC, Intel Xeon).", "rev-vdW-DF2 single point on a slab in our DFT code, with a search for lower electronic states, 5 runs (78 to 80 atoms): 15 to 348 s each on 16 vCPUs (AMD EPYC, Intel Xeon).", "a search for a fragment's poses with the learned potential PET-MAD (66 atoms): 281 s on 16 vCPUs (Intel Xeon).", "a search for a fragment's poses among spectators with the learned potential PET-MAD (80 atoms): 294 s on 16 vCPUs (AMD EPYC).", "r²SCAN+rVV10 single point on a slab in our DFT code, with a search for lower electronic states, 3 runs (78 to 80 atoms): 119 to 197 s each on 16 vCPUs (AMD EPYC, Intel Xeon).", "optB88-vdW single point on a slab in our DFT code, with a search for lower electronic states, 3 runs (78 to 80 atoms): 30 to 100 s each on 16 vCPUs (AMD EPYC, Intel Xeon).", "RPBE single point on a slab in our DFT code, with a search for lower electronic states, 3 runs (78 to 80 atoms): 20 to 30 s each on 16 vCPUs (AMD EPYC, Intel Xeon).", "rev-vdW-DF2 force constants of an adsorbate by finite differences in our DFT code (80 atoms): 210 s on 16 vCPUs (Intel Xeon).", "rev-vdW-DF2 relaxation with a molecule's height held in our DFT code, with the learned potential PET-MAD choosing the steps (80 atoms): 83 s on 16 vCPUs (AMD EPYC)."]}